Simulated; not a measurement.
{"formula": "AgIn5Se8", "space_group": "P-42m", "property": "point defect", "of": {"defect": "Ni on In's site", "site": ["In", "1b", 0.5, 0.5, 0.5]}, "method": {"name": "HSE06 supercell at one k-point, with the atoms held where r²SCAN+rVV10 left them after a search in PBEsol, and corrected for its size", "program": "VASP 6.6.1, with our DFT code for the band gap and the permittivities, and pydefect 0.10.1 for the correction", "known_error": "Twelve levels of V to Ni in five semiconductors, none an oxide or halide, lay 0.2 eV too near the valence band on average and up to 0.75."}, "notes": ["Charges from +1 to −3 were calculated, in a supercell of 56 atoms whose images lie 11.6 Å apart. There, at one mean-value k-point, away from Γ, VASP relaxed 25 defect structures with PBEsol, and then, with r²SCAN+rVV10, the best at each charge that the defect held. A relaxation stops, often at its first step in the second functional, once it is predicted to gain under 4 meV more in the first or 8 meV in the second, and that gain is counted. One that runs out of steps may have up to 50 meV left. The size correction (after Kumagai and Oba) uses a static permittivity of 10.4 to 11.5 by axis. Of two sites it is on the one that is lowest at a charge of −1, by 0.15 eV in PBEsol. Its other charges were started only there, and on another site its levels may differ.", "VASP then ran HSE06 on four of the defect's structures and on the perfect cell, with the atoms held. Those are the states that were stable in r²SCAN or might become so, with any other spin that lay lowest in PBEsol but that neither of the two could hold, and the hybrid hasn't tested any other charge. The valence-band top is the perfect cell's highest level, moved by r²SCAN's step from its k-point to the true top, and the gap of 1.2 eV is HSE06's by our DFT code.", "Where Ni has a partly filled d or f shell, its levels are less sure, since its structures and spins come from semilocal functionals, and a hybrid too can misplace such a shell.", "Only the nearest neighbours are listed, so longer bonds may be left out.", "The remaining notes are on the crystal's structure and ground state.", "A real form can lie above another if it is made at high pressure or temperature. DFT can also misrank two forms, as r²SCAN puts rutile above anatase, and hcp Co above bcc.", "r²SCAN+rVV10 puts Cu's and Ag's filled d levels too high, so such a compound's gap is typically 0.6 to 1.1 eV too narrow, and can close."], "caution": "Some of these results are doubtful; see the notes after them.", "values": {"host_band_gap_eV": 1.18, "stable_charges": [0, -1], "further_charges_may_be_stable": true, "transition_levels": [{"charges": "0/-1", "above_valence_band_eV": null, "below_conduction_band_eV": null}]}, "structure": {"cell": {"a": 5.799, "c": 11.761}, "sites": [["Ag", "1a", 0, 0, 0], ["In", "1b", 0.5, 0.5, 0.5], ["In", "4m", 0, 0.5, 0.2453], ["Se", "4n", 0.225, 0.225, 0.3883], ["Se", "4n", 0.2754, 0.2754, 0.8836]], "relaxed_in": "r²SCAN+rVV10", "starting_structure": "a measured one from the Crystallography Open Database"}, "ground_state": {"method": "r²SCAN+rVV10", "program": "our DFT code", "energy_above_hull_meV_per_atom": 6, "magnetic_order": "none"}, "notes_on_the_results": {"notes": ["As the Fermi level rises through the gap, the defect's charge goes from 0 to −1. (0/−1) isn't settled: at a charge of 0, a further hole may well be held like the one before it, but this method can't show by how much. It isn't known whether the defect can turn positive.", "Counting from the valence-band top, the study from r²SCAN+rVV10's energies, in the same gap, has (0/−1) not settled.", "At a charge of −1, with two unpaired electrons and 86% of the atoms' spin on one Ni, it has 4 Se at 2.42 Å, where In had 4 Se at 2.61 Å.", "In HSE06 some of the charge is in a band at a charge of +1 and 0, so those are left out.", "These further numbers aren't settled. A state at a charge of 0 isn't counted, since some of the charge is in a band. If it is counted, then by HSE06's own states, at +1, 0, −1 and −2, (0/−1) lies 0.04 eV above the valence-band top. The energy of so spread a hole depends on the cell. At its one k-point, the perfect crystal's highest filled level lies 0.01 eV below the valence-band top, and the hole gains up to 0.08 eV by exchange with itself.", "The remaining notes are on the crystal's structure and ground state.", "The crystal lies 6 meV per atom above another structure of this formula, one built by analogy with a form of AgIn₅S₈, in space group F-43m."]}, "run_times": {"this_property": ["Our DFT code, r²SCAN single point, 2 runs (14 atoms): 17 s (32 k-points) and 29 s (100 k-points) on 4 vCPUs (AMD EPYC).", "Our DFT code, r²SCAN single point with band energies (14 atoms, 64 k-points, bands at 59 k-points): 21 s on 16 vCPUs (AMD EPYC).", "Our DFT code, r²SCAN single point with band energies (14 atoms, 64 k-points, bands at 14 k-points): 31 s on 4 vCPUs (AMD EPYC).", "Our DFT code, HSE06 single point with band energies (14 atoms, 75 k-points, bands at 2 k-points): 4.1 min on 16 vCPUs (AMD EPYC).", "Our DFT code, r²SCAN single point with band energies (14 atoms, 75 k-points, bands at 4 k-points): 15 s on 4 vCPUs (AMD EPYC).", "Our DFT code, r²SCAN DFPT Γ-point phonons, permittivity and Born charges with their ground state (14 atoms, 100 k-points, 405-point k-mesh for the density and further k-points of its own for the field's response): 4.1 min on 16 vCPUs (AMD EPYC).", "pydefect, finite-size charge corrections, 29 runs: 2 to 6 s each on 4 vCPUs (AMD EPYC), summing to 77 s.", "Its runs, timed or not, include those on the perfect crystal, and the semilocal search for the defect's structures."]}}